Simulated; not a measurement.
{"material": "amorphous In₇Se₆₉Te₂₄", "family": "selector and phase-change alloys", "design": {"base": "Se", "second": "Te", "second_percent": 24, "third": "In", "third_percent": 7, "fourth": null, "fourth_percent": 0}, "nominal_atomic_percent": {"In": 7.0, "Se": 69.0, "Te": 24.0}, "method": "One cell of this glass. A learned potential (a NEP) made a melt of about 100 atoms at 1400 K. The DFT code then cooled it on r²SCAN+rVV10's own forces, from 1200 to 300 K at 14 K/ps under 0.3 GPa, at Γ, with large-core PAW datasets, a cutoff of 300 eV, a smearing of 0.15 eV, steps of 10 fs and a loose convergence of the electrons. It then relaxed the atoms and the volume at 0 K, with its usual datasets. One cell's values scatter about the glass's. The load was chosen to bring six trial glasses near their measured densities when a learned potential cooled them. So fast a quench leaves more disorder than a real glass has, and the composition may really crystallise or unmix. The DFT code calculated the cells in r²SCAN+rVV10 at Γ, without spin. A cell counts as relaxed if no force is over 0.15 eV/Å. A learned potential proposes how the ions follow a strain or a field, and directions in which it slides are pinned. That can leave one cell's modulus a fifth too high. The moduli are Voigt's averages, an upper bound. Neighbours are counted within 0.4 Å of the sum of their covalent radii but not across four-membered rings, and their means are over the atoms. The mean bond length averages each kind of bond's median. The formation energy is from the elements' crystals, in the same build and at the same cutoff but on their own k-meshes, with no correction. The electrons' responses are plain r²SCAN's. ε∞ and the Born charges are by perturbation theory, on a shifted 2×2×2 mesh. The spectrum is the DFT code's, of independent electrons on a 2×2×2 mesh, with the empty bands raised by HSE06's shift. Tauc's line is fitted where α is 100,000 to 400,000 per cm. The index is at 1550 nm, from that spectrum alone. The index leaves out the defects' absorption, below the Tauc gap or under 0.25 eV in r²SCAN. From that cut up to the foot of the range of Tauc's fit, or to 0.2 eV above the cut if that is higher, ε₂ is capped by a curve of Tauc's form, (1 − cut/E)², which is scaled to meet the spectrum there, so that ε₂ falls to zero with no step. That shape is a choice. The cut, and the share of ε₂ that the cap keeps, are the whole glass's. A nearly gapless cell's index can be a fifth from the others'. In plain r²SCAN this cell's gap is 0.85 eV at Γ, but 0.67 eV on the spectrum's mesh, so a gap at Γ overstates its band gap.", "check_against_measurements": "None of these values has been checked against measurements.", "atoms_in_the_cell": {"In": 8, "Se": 70, "Te": 24}, "density_g_per_cm3": 4.899, "youngs_modulus_gpa": null, "mean_coordination": 2.431, "mean_bond_length_angstrom": 2.568, "formation_energy_ev_per_atom": -0.036, "static_dielectric_constant": 18.824, "refractive_index": 3.316, "tauc_gap_ev": null, "bulk_modulus_gpa": null, "shear_modulus_gpa": null, "electronic_dielectric_constant": 10.583, "hse06_gap_between_levels_at_gamma_ev": 1.272, "failures": [], "structure_relaxed_by_dft": {"cubic_cell_side_angstrom": 14.772, "positions_angstrom": {"In": [[5.348, 1.641, 7.431], [6.428, 4.937, 9.656], [0.442, 4.67, 8.063], [6.63, 10.921, 14.346], [3.56, 2.105, 10.404], [7.644, 10.54, 10.025], [6.894, 5.415, 5.738], [9.966, 11.557, 12.834]], "Se": [[6.634, 5.749, 12.105], [4.482, 4.854, 12.557], [0.785, 13.761, 5.35], [1.473, 0.027, 12.749], [1.677, 12.528, 10.263], [12.521, 3.004, 2.61], [4.085, 5.854, 8.957], [7.512, 9.062, 3.298], [13.845, 12.208, 5.653], [3.456, 1.318, 12.848], [1.832, 4.15, 10.334], [6.295, 8.945, 8.542], [7.646, 2.338, 0.472], [4.809, 12.792, 10.434], [5.87, 5.757, 0.897], [2.682, 10.405, 13.859], [13.737, 10.119, 2.588], [10.331, 6.195, 13.273], [11.833, 1.506, 8.841], [2.057, 2.185, 3.461], [14.583, 7.019, 0.815], [2.607, 9.135, 9.822], [0.541, 7.966, 9.929], [9.525, 6.625, 4.789], [14.61, 2.874, 11.102], [14.498, 10.975, 7.554], [12.874, 5.403, 8.888], [7.287, 3.655, 3.861], [8.357, 11.305, 3.506], [10.187, 10.141, 9.102], [2.273, 10.236, 4.85], [12.07, 10.531, 14.027], [3.609, 6.43, 3.914], [7.049, 13.055, 9.806], [7.823, 1.29, 13.17], [6.144, 2.279, 9.84], [12.676, 2.12, 6.662], [14.374, 8.681, 11.963], [10.754, 13.203, 11.041], [11.39, 9.837, 5.909], [10.184, 13.27, 6.622], [4.152, 7.621, 10.664], [5.304, 7.419, 5.235], [5.154, 11.838, 1.716], [5.379, 11.874, 6.123], [7.552, 8.553, 0.998], [6.692, 0.331, 5.668], [11.412, 8.758, 10.598], [14.547, 13.768, 9.786], [0.135, 12.675, 0.7], [13.152, 4.692, 11.172], [13.346, 4.498, 14.218], [10.03, 14.076, 4.383], [4.639, 9.183, 13.52], [0.193, 2.303, 6.975], [9.874, 2.063, 12.242], [9.435, 1.215, 1.593], [10.028, 6.859, 11.017], [4.889, 0.513, 4.192], [13.125, 11.94, 9.193], [4.437, 3.863, 6.301], [4.81, 3.902, 14.695], [2.951, 0.78, 8.176], [8.157, 9.722, 12.407], [5.555, 13.12, 13.118], [1.602, 6.715, 6.976], [8.702, 12.666, 0.102], [8.275, 5.225, 7.915], [3.851, 10.253, 6.788], [0.663, 8.505, 2.483]], "Te": [[12.108, 13.648, 2.907], [4.636, 3.095, 3.827], [11.621, 0.123, 12.783], [9.758, 8.085, 6.974], [14.152, 7.649, 6.133], [11.18, 4.73, 5.837], [3.607, 12.702, 14.716], [13.9, 0.98, 3.516], [3.276, 12.8, 8.132], [0.915, 3.489, 14.301], [1.237, 4.243, 2.266], [11.622, 8.964, 3.479], [11.5, 2.727, 0.172], [1.173, 7.271, 13.462], [9.994, 3.009, 3.641], [13.448, 5.576, 4.46], [9.659, 0.614, 7.918], [10.222, 11.166, 1.71], [0.421, 0.589, 0.318], [13.73, 12.328, 13.234], [2.486, 12.445, 3.791], [4.076, 7.421, 1.548], [7.529, 10.001, 6.532], [10.086, 8.095, 0.174]]}}, "notes_on_the_results": {"why_null": "Values of tauc_gap_ev that aren't known to be sound are left out. Values of youngs_modulus_gpa, bulk_modulus_gpa and shear_modulus_gpa that aren't known to be sound are left out."}, "run_times": ["melt and quench on a learned NEP in LAMMPS, and an anneal on PET-MAD-S 1.6, of which only 4 hot melts are used here, 6 runs (98 to 102 atoms): 703 to 1,105 s each on 4 vCPUs (AMD EPYC, Intel Xeon).", "r²SCAN+rVV10 dynamics in the DFT code, for one of a quench's four stages, 16 runs (98 to 102 atoms): 197 to 259 s each on one H100.", "r²SCAN+rVV10 relaxation, 4 runs (98 to 102 atoms): 144 to 419 s each on 8 vCPUs (AMD EPYC).", "r²SCAN optical spectrum and HSE06 levels in the DFT code, 4 runs (98 to 102 atoms): 137 to 185 s each on 16 vCPUs (AMD EPYC).", "r²SCAN+rVV10 elastic constants in the DFT code, with the ions' moves proposed by the learned potential PET-MAD-S 1.6, 4 runs (98 to 102 atoms): 251 to 414 s each on 16 vCPUs (AMD EPYC, Intel Xeon).", "r²SCAN response to a field in the DFT code, 4 runs (98 to 102 atoms): 22 to 27 s each on one H100.", "r²SCAN+rVV10 force constants in the DFT code, along moves proposed by the learned potential PET-MAD-S 1.6, 4 runs (98 to 102 atoms): 159 to 769 s each on 16 vCPUs (AMD EPYC, Intel Xeon)."]}